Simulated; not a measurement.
{"formula": "NaNb6O15F", "space_group": "Amm2", "property": "surface energy and band edges", "of": {"face": "(0 1 3)", "terminations": ["O (out of NbO2), with half a plane of O at 0.51 Å, Nb at 0.76 Å, NbF at 1.41 Å, O at 1.66 Å, NaO2 at 2.33 Å and 2 O at 3.39 Å beneath it as cut", "O, with Nb at 0.09 Å, O at 0.87 Å, O at 1.65 Å, half a plane of O at 2.05 Å, NbO (out of NbO2) at 2.71 Å and NbO at 2.89 Å beneath it as cut"]}, "method": {"name": "r²SCAN on a slab", "program": "dft"}, "notes": ["The cut isn't flat, but goes round some atoms.", "The cut breaks 9.0 Na–O (2.68 to 2.73 Å) and 9.0 Nb–O (1.97 to 2.13 Å) bonds per nm², for the two new faces together.", "The slab's two sides differ, so its energy and stress are their means, and any pair of numbers is in the order of the terminations.", "The slab is bare and stoichiometric. A learned potential (PET-OMat) chose its cut.", "The remaining notes are on the crystal's structure and ground state.", "The gap in r²SCAN is typically 20 to 30% too narrow, by our tests."], "caution": "Some of these results are doubtful; see the notes after them.", "structure": {"cell": {"a": 3.891, "b": 10.347, "c": 14.726}, "sites": [["Na", "2a", 0, 0, 0], ["Nb", "2b", 0.5, 0, 0.1862], ["Nb", "2b", 0.5, 0, 0.4052], ["Nb", "4e", 0.5, 0.1794, 0.8471], ["Nb", "4e", 0.5, 0.1836, 0.593], ["O", "2a", 0, 0, 0.1822], ["O", "2b", 0.5, 0, 0.5417], ["O", "2b", 0.5, 0, 0.8917], ["O", "4d", 0, 0.1759, 0.5888], ["O", "4d", 0, 0.1767, 0.8647], ["O", "4e", 0.5, 0.1187, 0.2954], ["O", "4e", 0.5, 0.1325, 0.0906], ["O", "4e", 0.5, 0.1497, 0.7214], ["O", "4e", 0.5, 0.187, 0.4485], ["F", "2a", 0, 0, 0.4048]], "relaxed_in": "r²SCAN", "starting_structure": "a calculated one from the Materials Project", "slab": {"atoms": 115, "thickness_A": 22.2, "surface_cell": {"a": 3.89, "b": 17.18, "gamma": 90.0}}}, "values": {"mean_surface_energy_J_per_m2": null, "ionisation_energy_eV": null, "electron_affinity_eV": null}, "ground_state": {"method": "r²SCAN", "program": "dft", "energy_above_hull_meV_per_atom": 54, "magnetic_order": "none"}, "notes_on_the_results": {"notes": ["As cut, the slab has an electric field inside, from a polar cut or from charge that passes between its sides, and it wasn't relaxed. Another termination of this face needn't have one. Such a field tilts a slab's levels, and makes its energy depend on its thickness. So its figures are unreliable, and none is given as a value."], "on_the_method": {"known_error": "None applies, since it gives no value."}}, "run_times": {"this_property": ["The learned potential PET-OMat, first guess at the structure, which DFT may not use (23 atoms): 8 s on 4 vCPUs (AMD EPYC).", "The learned potential PET-OMat, screening and relaxations of candidate slabs, 5 runs (at most 128 atoms): from 2.0 min (1 face) to 12 min (12 faces) on 16 vCPUs, summing to 24 min.", "r²SCAN single point, 33 runs: from 14 s (46 atoms, 30 k-points) to 14 min (138 atoms, 42 k-points, cell with vacuum) on 16 vCPUs, summing to 2.0 h.", "r²SCAN single point, 8 runs: from 34 s (23 atoms, 48 k-points) to 66 s (46 atoms, 3×3×3 k-mesh) on 4 vCPUs (Intel Xeon), summing to 6.0 min.", "r²SCAN relaxation in a fixed cell, 4 runs (cell with vacuum): from 61 s (46 atoms, 10 k-points, 8 steps) to 3.6 min (115 atoms, 5 k-points, 12 steps) on 16 vCPUs (Intel Xeon), summing to 7.2 min.", "r²SCAN single point with band energies, 2 runs (12 k-points, bands at 21 k-points, cell with vacuum): 88 s (69 atoms) and 5.0 min (115 atoms) on 16 vCPUs (Intel Xeon).", "r²SCAN single point with band energies, 2 runs (23 atoms, bands at 1 k-point): 18 s (32 k-points) and 28 s (54 k-points) on 4 vCPUs (Intel Xeon).", "HSE06 single point with band energies (23 atoms, 54 k-points, bands at 2 k-points): 71 s on 16 vCPUs (Intel Xeon).", "HSE06 single point (46 atoms, 4 k-points, cell with vacuum): 91 s on 16 vCPUs (Intel Xeon).", "Together these used 43 vCPU-hours.", "These runs were for 11 cuts of its faces together."]}}